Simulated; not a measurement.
{"formula": "FeBO3", "space_group": "R-3c", "property": "the optical frequencies, with the atoms that move in each", "method": {"name": "lattice dynamics at Γ, starting from the crystal as relaxed in r²SCAN+D3", "program": "our DFT code", "run_in": "r²SCAN+D3", "as_run": ["Our DFT code calculated the vibrations at Γ from displacements in r²SCAN+D3, for the relaxed crystal, in its magnetic order."], "in_general": "The harmonic frequencies at the zone centre of the primitive cell are calculated in the ground state's own method and magnetic order, for a metal or an insulator. They leave out the longitudinal shift, anharmonicity and the rest of the zone, so they can't show that a crystal is stable. Against 15 or more crystals' measurements, r²SCAN's and HSE06's highest frequency was typically 2 or 3% off, more if soft. Our DFT code gives the force constants, or VASP the forces on displaced atoms, from which our own scripts take them. The scripts impose the crystal's symmetry and the acoustic sum rule, and find the modes."}, "notes": ["Our DFT code calculated the vibrations at Γ from displacements in r²SCAN+D3, for the relaxed crystal, in its magnetic order."], "caution": "Some of these results are doubtful; see the notes after them.", "values": {"lowest_optical_vibration_at_Γ_in_cm⁻¹": 206, "highest_vibration_at_Γ_without_the_longitudinal_shift_in_cm⁻¹": 1216}, "structure": {"cell": {"a": 4.66, "c": 14.585}, "sites": [["Fe", "6b", 0, 0, 0], ["B", "6a", 0, 0, 0.25], ["O", "18e", 0.2955, 0, 0.25]], "relaxed_in": "r²SCAN+D3", "starting_structure": "a measured one from the Crystallography Open Database"}, "notes_on_the_results": {"notes": ["Optical vibrations at Γ in cm⁻¹, each with the element that has the largest share of its kinetic energy: 206 (×2, 84% Fe), 207 (49% Fe), 257 (×2, 60% O), 257 (×2, 86% O), 303 (×2, 69% O), 308 (100% Fe), 359 (80% O), 362 (94% O), 363 (×2, 99% O), 457 (81% O), 619 (×2, 91% O), 630 (×2, 90% O), 682 (79% B), 720 (61% B), 922 (100% O), 929 (100% O), 1198 (×2, 75% B), 1216 (×2, 75% B). In a polar crystal these are the transverse frequencies.", "Each element's frequency in cm⁻¹, if one of its atoms moved in every primitive cell, all in step, with the other atoms held, as a root mean square over sites and directions: Fe 226, B 940 and O 571. The root mean square of all the frequencies at Γ, with the three acoustic ones as zero, is 619 cm⁻¹."], "on_the_method": {"caveats": ["D3's coefficients change steeply with this crystal's size, which may have given it a false cell, energy, modulus or magnetic order."]}}, "run_times": {"this_calculation": ["Our DFT code, r²SCAN+D3 finite-difference Γ-point phonons with their ground state (10 atoms, 196 k-points, spin-polarised): 1.8 min on 16 vCPUs (AMD EPYC)."]}}